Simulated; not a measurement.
{"material": "amorphous Be₀.₈La₀.₂O₀.₆₇N₀.₂₉ on 4H-SiC", "family": "amorphous insulators on GaN and silicon carbide", "design": {"channel": "4H-SiC", "host": "Be", "guest": "La", "share": 0.2, "nitrogen": 0.3}, "what": "one periodic stack of amorphous Be₀.₈La₀.₂O₀.₆₇N₀.₂₉ and 4H-SiC(0001), with two interfaces", "formula": "Be52La13C120H24N21O52Si120", "method": "Quenched from the melt with the learned potential PET-MAD, and partly relaxed in r²SCAN with the channel's inner planes held. The barriers use this stack's line-up, HSE06 edges for the channel, and dielectric-dependent PBE0 edges for the vibrating glass. The channel is two mirrored halves, whose backs are capped with hydrogen and face each other across a gap.", "check_against_measurements": {"summary": "Barriers for holes were compared with 18 photoemission values from three groups, mostly of simple oxides on GaN. A change of insulator within one group's values was 0.63 eV off, against 1.03 eV for predicting no change, but among the metal oxides alone it was hardly better than predicting no change. Barriers for electrons failed the same check (1.6 eV off, no better than no change), and oxynitrides, the interface's own dipole and the other properties are unchecked.", "properties": {"barrier for holes": {"bar": "missed, with an error in a change of 0.63 eV, where 0.5 was allowed and predicting no change gives 1.03", "least_change_taken_as_resolved": "0.65 eV"}}, "failed": {"barrier for electrons": "an error in a change of 1.63 eV, against a bar of 0.50 and 1.60 for predicting no change"}}, "known_limit": "Against 12 measured cases on GaN and SiC, ten of this method's conduction edges were within about 0.8 eV, as often high as low. MgO's was about 3 eV too low, and that of an oxide of Al and Ti 1.5 eV too high. So a change in the barrier for electrons between insulators was no better than predicting none.", "caveats": ["By our own rule, a cell is partly crystallised if its cations' strongest Bragg peak is over half a perfect crystal's. Glassy ones have 0.15 to 0.4 of it, and some lie between.", "The hybrid's gaps of these glasses can miss those of real films by about 2 eV either way. Silica's is 9.9 eV against a measured 8.9 (Afanas'ev and Stesmans, 2000), and MgO's barriers on GaN are 2.3 eV for holes and 0.1 for electrons, against a measured 1.2 and 2.8 (Supardan and colleagues, 2019)."], "quench_ps": 14.1, "partly_crystallised": false, "strongest_bragg_peak_of_the_cations": 0.126, "barriers_ev": {"electrons": 1.103, "holes": 0.899}, "r2scan_gap_at_one_k_point_ev": 2.432, "largest_force_left_ev_angstrom": 0.046, "structure_from_learned_potential": {"lattice_angstrom": [[9.228, 5.328, 0.0], [-9.228, 5.328, 0.0], [0.0, 0.0, 44.034]], "sites_fractional": [["Si", 0.0061, 0.5034, 0.624], ["Si", 0.1642, 0.8421, 0.6211], ["Si", 0.9992, 0.007, 0.6238], ["Si", 0.1701, 0.3375, 0.6217], ["Si", 0.3364, 0.672, 0.6191], ["Si", 0.331, 0.1698, 0.6244], ["Si", 0.5002, 0.5117, 0.6253], ["Si", 0.6698, 0.8434, 0.6206], ["Si", 0.5001, 0.0058, 0.6236], ["Si", 0.6781, 0.3349, 0.6268], ["Si", 0.8337, 0.6654, 0.6215], ["Si", 0.837, 0.1708, 0.6189], ["C", 0.1678, 0.6732, 0.6088], ["C", 0.3348, 0.0058, 0.6083], ["C", 0.1678, 0.1698, 0.6079], ["C", 0.3355, 0.5039, 0.607], ["C", 0.5022, 0.8408, 0.6073], ["C", 0.5058, 0.3401, 0.613], ["C", 0.6681, 0.6723, 0.609], ["C", 0.8355, 0.0038, 0.6069], ["C", 0.6673, 0.1696, 0.6083], ["C", 0.837, 0.5, 0.6088], ["C", 0.9963, 0.8373, 0.608], ["C", 0.0048, 0.3394, 0.6072], ["Si", 0.166, 0.6673, 0.5653], ["Si", 0.3338, 0.0014, 0.5655], ["Si", 0.1669, 0.1669, 0.5654], ["Si", 0.3339, 0.4999, 0.5648], ["Si", 0.5005, 0.8351, 0.5647], ["Si", 0.5015, 0.3349, 0.5672], ["Si", 0.6664, 0.6671, 0.5655], ["Si", 0.8341, 0.0003, 0.5645], ["Si", 0.6661, 0.1677, 0.5654], ["Si", 0.8336, 0.4989, 0.5657], ["Si", 0.9992, 0.8344, 0.5652], ["Si", 0.0011, 0.335, 0.5648], ["C", 0.1667, 0.5, 0.551], ["C", 0.3333, 0.8333, 0.551], ["C", 0.1667, 1.0, 0.551], ["C", 0.3333, 0.3333, 0.551], ["C", 0.5, 0.6667, 0.551], ["C", 0.5, 0.1667, 0.551], ["C", 0.6667, 0.5, 0.551], ["C", 0.8333, 0.8333, 0.551], ["C", 0.6667, 1.0, 0.551], ["C", 0.8333, 0.3333, 0.551], ["C", 0.0, 0.6667, 0.551], ["C", 0.0, 0.1667, 0.551], ["Si", 0.1667, 0.5, 0.508], ["Si", 0.3333, 0.8333, 0.508], ["Si", 0.1667, 1.0, 0.508], ["Si", 0.3333, 0.3333, 0.508], ["Si", 0.5, 0.6667, 0.508], ["Si", 0.5, 0.1667, 0.508], ["Si", 0.6667, 0.5, 0.508], ["Si", 0.8333, 0.8333, 0.508], ["Si", 0.6667, 1.0, 0.508], ["Si", 0.8333, 0.3333, 0.508], ["Si", 0.0, 0.6667, 0.508], ["Si", 0.0, 0.1667, 0.508], ["C", 0.1667, 0.6667, 0.4937], ["C", 0.3333, 0.0, 0.4937], ["C", 0.1667, 0.1667, 0.4937], ["C", 0.3333, 0.5, 0.4937], ["C", 0.5, 0.8333, 0.4937], ["C", 0.5, 0.3333, 0.4937], ["C", 0.6667, 0.6667, 0.4937], ["C", 0.8333, 0.0, 0.4937], ["C", 0.6667, 0.1667, 0.4937], ["C", 0.8333, 0.5, 0.4937], ["C", 0.0, 0.8333, 0.4937], ["C", 0.0, 0.3333, 0.4937], ["Si", 0.1667, 0.6667, 0.4508], ["Si", 0.3333, 0.0, 0.4508], ["Si", 0.1667, 0.1667, 0.4508], ["Si", 0.3333, 0.5, 0.4508], ["Si", 0.5, 0.8333, 0.4508], ["Si", 0.5, 0.3333, 0.4508], ["Si", 0.6667, 0.6667, 0.4508], ["Si", 0.8333, 0.0, 0.4508], ["Si", 0.6667, 0.1667, 0.4508], ["Si", 0.8333, 0.5, 0.4508], ["Si", 0.0, 0.8333, 0.4508], ["Si", 0.0, 0.3333, 0.4508], ["C", 1.0, 0.5, 0.4366], ["C", 0.1667, 0.8333, 0.4366], ["C", 0.0, 0.0, 0.4366], ["C", 0.1667, 0.3333, 0.4366], ["C", 0.3333, 0.6667, 0.4366], ["C", 0.3333, 0.1667, 0.4366], ["C", 0.5, 0.5, 0.4366], ["C", 0.6667, 0.8333, 0.4366], ["C", 0.5, 1.0, 0.4366], ["C", 0.6667, 0.3333, 0.4366], ["C", 0.8333, 0.6667, 0.4366], ["C", 0.8333, 0.1667, 0.4366], ["Si", 1.0, 0.5, 0.3936], ["Si", 0.1667, 0.8333, 0.3936], ["Si", 0.0, 0.0, 0.3936], ["Si", 0.1667, 0.3333, 0.3936], ["Si", 0.3333, 0.6667, 0.3936], ["Si", 0.3333, 0.1667, 0.3936], ["Si", 0.5, 0.5, 0.3936], ["Si", 0.6667, 0.8333, 0.3936], ["Si", 0.5, 1.0, 0.3936], ["Si", 0.6667, 0.3333, 0.3936], ["Si", 0.8333, 0.6667, 0.3936], ["Si", 0.8333, 0.1667, 0.3936], ["C", 0.1667, 0.6667, 0.3793], ["C", 0.3333, 0.0, 0.3793], ["C", 0.1667, 0.1667, 0.3793], ["C", 0.3333, 0.5, 0.3793], ["C", 0.5, 0.8333, 0.3793], ["C", 0.5, 0.3333, 0.3793], ["C", 0.6667, 0.6667, 0.3793], ["C", 0.8333, 0.0, 0.3793], ["C", 0.6667, 0.1667, 0.3793], ["C", 0.8333, 0.5, 0.3793], ["C", 0.0, 0.8333, 0.3793], ["C", 0.0, 0.3333, 0.3793], ["H", 0.1667, 0.6667, 0.355], ["H", 0.3333, 0.0, 0.355], ["H", 0.1667, 0.1667, 0.355], ["H", 0.3333, 0.5, 0.355], ["H", 0.5, 0.8333, 0.355], ["H", 0.5, 0.3333, 0.355], ["H", 0.6667, 0.6667, 0.355], ["H", 0.8333, 0.0, 0.355], ["H", 0.6667, 0.1667, 0.355], ["H", 0.8333, 0.5, 0.355], ["H", 0.0, 0.8333, 0.355], ["H", 0.0, 0.3333, 0.355], ["Si", 0.0045, 0.4985, 0.9994], ["Si", 0.1672, 0.8312, 0.0005], ["Si", 0.9942, 0.9944, 0.998], ["Si", 0.1662, 0.3364, 0.0001], ["Si", 0.3338, 0.6685, 0.0024], ["Si", 0.3302, 0.1663, 0.0001], ["Si", 0.4973, 0.5023, 0.002], ["Si", 0.6643, 0.8304, 0.0005], ["Si", 0.4956, 0.0015, 0.9996], ["Si", 0.6643, 0.3377, 0.9984], ["Si", 0.8343, 0.665, 0.0004], ["Si", 0.834, 0.1691, 0.0001], ["C", 0.1648, 0.6651, 0.0153], ["C", 0.3309, 0.0004, 0.0148], ["C", 0.161, 0.1647, 0.0126], ["C", 0.3316, 0.4997, 0.0156], ["C", 0.5019, 0.8377, 0.0146], ["C", 0.4982, 0.335, 0.015], ["C", 0.6677, 0.666, 0.0148], ["C", 0.831, 0.9993, 0.0131], ["C", 0.6651, 0.1689, 0.0123], ["C", 0.8358, 0.4993, 0.0129], ["C", 0.9993, 0.8325, 0.0136], ["C", 0.9994, 0.3327, 0.015], ["Si", 0.1658, 0.6661, 0.0576], ["Si", 0.333, 0.0, 0.0573], ["Si", 0.1653, 0.166, 0.0566], ["Si", 0.3327, 0.4993, 0.0579], ["Si", 0.5007, 0.8347, 0.0574], ["Si", 0.4998, 0.3335, 0.0574], ["Si", 0.667, 0.6664, 0.0576], ["Si", 0.8331, 0.0, 0.0568], ["Si", 0.6661, 0.1672, 0.0565], ["Si", 0.8339, 0.4998, 0.0567], ["Si", 0.0001, 0.8334, 0.057], ["Si", 0.0001, 0.3336, 0.0575], ["C", 0.1667, 0.5, 0.0714], ["C", 0.3333, 0.8333, 0.0714], ["C", 0.1667, 1.0, 0.0714], ["C", 0.3333, 0.3333, 0.0714], ["C", 0.5, 0.6667, 0.0714], ["C", 0.5, 0.1667, 0.0714], ["C", 0.6667, 0.5, 0.0714], ["C", 0.8333, 0.8333, 0.0714], ["C", 0.6667, 1.0, 0.0714], ["C", 0.8333, 0.3333, 0.0714], ["C", 0.0, 0.6667, 0.0714], ["C", 0.0, 0.1667, 0.0714], ["Si", 0.1667, 0.5, 0.1144], ["Si", 0.3333, 0.8333, 0.1144], ["Si", 0.1667, 1.0, 0.1144], ["Si", 0.3333, 0.3333, 0.1144], ["Si", 0.5, 0.6667, 0.1144], ["Si", 0.5, 0.1667, 0.1144], ["Si", 0.6667, 0.5, 0.1144], ["Si", 0.8333, 0.8333, 0.1144], ["Si", 0.6667, 1.0, 0.1144], ["Si", 0.8333, 0.3333, 0.1144], ["Si", 0.0, 0.6667, 0.1144], ["Si", 0.0, 0.1667, 0.1144], ["C", 0.1667, 0.6667, 0.1287], ["C", 0.3333, 0.0, 0.1287], ["C", 0.1667, 0.1667, 0.1287], ["C", 0.3333, 0.5, 0.1287], ["C", 0.5, 0.8333, 0.1287], ["C", 0.5, 0.3333, 0.1287], ["C", 0.6667, 0.6667, 0.1287], ["C", 0.8333, 0.0, 0.1287], ["C", 0.6667, 0.1667, 0.1287], ["C", 0.8333, 0.5, 0.1287], ["C", 0.0, 0.8333, 0.1287], ["C", 0.0, 0.3333, 0.1287], ["Si", 0.1667, 0.6667, 0.1716], ["Si", 0.3333, 0.0, 0.1716], ["Si", 0.1667, 0.1667, 0.1716], ["Si", 0.3333, 0.5, 0.1716], ["Si", 0.5, 0.8333, 0.1716], ["Si", 0.5, 0.3333, 0.1716], ["Si", 0.6667, 0.6667, 0.1716], ["Si", 0.8333, 0.0, 0.1716], ["Si", 0.6667, 0.1667, 0.1716], ["Si", 0.8333, 0.5, 0.1716], ["Si", 0.0, 0.8333, 0.1716], ["Si", 0.0, 0.3333, 0.1716], ["C", 1.0, 0.5, 0.1857], ["C", 0.1667, 0.8333, 0.1857], ["C", 0.0, 0.0, 0.1857], ["C", 0.1667, 0.3333, 0.1857], ["C", 0.3333, 0.6667, 0.1857], ["C", 0.3333, 0.1667, 0.1857], ["C", 0.5, 0.5, 0.1857], ["C", 0.6667, 0.8333, 0.1857], ["C", 0.5, 1.0, 0.1857], ["C", 0.6667, 0.3333, 0.1857], ["C", 0.8333, 0.6667, 0.1857], ["C", 0.8333, 0.1667, 0.1857], ["Si", 1.0, 0.5, 0.2287], ["Si", 0.1667, 0.8333, 0.2287], ["Si", 0.0, 0.0, 0.2287], ["Si", 0.1667, 0.3333, 0.2287], ["Si", 0.3333, 0.6667, 0.2287], ["Si", 0.3333, 0.1667, 0.2287], ["Si", 0.5, 0.5, 0.2287], ["Si", 0.6667, 0.8333, 0.2287], ["Si", 0.5, 1.0, 0.2287], ["Si", 0.6667, 0.3333, 0.2287], ["Si", 0.8333, 0.6667, 0.2287], ["Si", 0.8333, 0.1667, 0.2287], ["C", 0.1667, 0.6667, 0.243], ["C", 0.3333, 0.0, 0.243], ["C", 0.1667, 0.1667, 0.243], ["C", 0.3333, 0.5, 0.243], ["C", 0.5, 0.8333, 0.243], ["C", 0.5, 0.3333, 0.243], ["C", 0.6667, 0.6667, 0.243], ["C", 0.8333, 0.0, 0.243], ["C", 0.6667, 0.1667, 0.243], ["C", 0.8333, 0.5, 0.243], ["C", 0.0, 0.8333, 0.243], ["C", 0.0, 0.3333, 0.243], ["H", 0.1667, 0.6667, 0.2673], ["H", 0.3333, 0.0, 0.2673], ["H", 0.1667, 0.1667, 0.2673], ["H", 0.3333, 0.5, 0.2673], ["H", 0.5, 0.8333, 0.2673], ["H", 0.5, 0.3333, 0.2673], ["H", 0.6667, 0.6667, 0.2673], ["H", 0.8333, 0.0, 0.2673], ["H", 0.6667, 0.1667, 0.2673], ["H", 0.8333, 0.5, 0.2673], ["H", 0.0, 0.8333, 0.2673], ["H", 0.0, 0.3333, 0.2673], ["O", 0.4954, 0.159, 0.7084], ["Be", 0.9865, 0.5553, 0.7983], ["La", 0.0494, 0.6918, 0.9176], ["La", 0.2625, 0.628, 0.7704], ["Be", 0.1558, 0.3579, 0.7248], ["La", 0.1739, 0.1495, 0.9202], ["O", 0.0514, 0.8845, 0.8346], ["N", 0.3416, 0.6728, 0.9644], ["Be", 0.1471, 0.8878, 0.8647], ["O", 0.7001, 0.8415, 0.7888], ["O", 0.6855, 0.0633, 0.7093], ["Be", 0.7303, 0.511, 0.8049], ["O", 0.1121, 0.3621, 0.7604], ["La", 0.0893, 0.8528, 0.7636], ["La", 0.5478, 0.1656, 0.7646], ["Be", 0.6778, 0.0763, 0.8411], ["Be", 0.4363, 0.9976, 0.8322], ["Be", 0.2005, 0.5314, 0.9493], ["N", 0.5563, 0.607, 0.7368], ["O", 0.6637, 0.5949, 0.7896], ["N", 0.3466, 0.1841, 0.9617], ["O", 0.9823, 0.2279, 0.9152], ["O", 0.3071, 0.9175, 0.8562], ["N", 0.9776, 0.2763, 0.7035], ["Be", 0.3436, 0.6879, 0.9045], ["Be", 0.9635, 0.3726, 0.7708], ["N", 0.5406, 0.9191, 0.8267], ["Be", 0.214, 0.1014, 0.7244], ["N", 0.3428, 0.6737, 0.8661], ["Be", 0.0967, 0.4197, 0.6842], ["La", 0.1991, 0.126, 0.8134], ["Be", 0.3166, 0.501, 0.6741], ["O", 0.1308, 0.7137, 0.8015], ["O", 0.4884, 0.5013, 0.9635], ["Be", 0.8401, 0.1164, 0.931], ["O", 0.9707, 0.9667, 0.9606], ["O", 0.1113, 0.1657, 0.8666], ["Be", 0.0298, 0.7237, 0.8304], ["N", 0.7565, 0.4793, 0.9071], ["O", 0.1172, 0.9504, 0.71], ["O", 0.8652, 0.5821, 0.7103], ["O", 0.9394, 0.5079, 0.7633], ["O", 0.5069, 0.7976, 0.7042], ["O", 0.3168, 0.817, 0.9166], ["O", 0.1503, 0.8577, 0.658], ["O", 0.7158, 0.9875, 0.9181], ["O", 0.5026, 0.7023, 0.9171], ["N", 0.5855, 0.1652, 0.854], ["O", 0.4082, 0.0938, 0.8082], ["Be", 0.5999, 0.9473, 0.6797], ["Be", 0.3311, 0.8245, 0.9518], ["N", 0.5012, 0.0136, 0.6633], ["La", 0.5552, 0.4116, 0.699], ["Be", 0.1102, 0.3973, 0.8309], ["O", 0.6713, 0.711, 0.8462], ["O", 0.2428, 0.3703, 0.8268], ["Be", 0.2412, 0.2488, 0.6802], ["N", 0.2557, 0.2676, 0.7172], ["Be", 0.5567, 0.4897, 0.763], ["Be", 0.4862, 0.2087, 0.8755], ["Be", 0.4393, 0.1184, 0.9451], ["O", 0.8512, 0.8121, 0.7507], ["O", 0.0237, 0.4874, 0.9615], ["Be", 0.6856, 0.7126, 0.7612], ["Be", 0.2464, 0.748, 0.8591], ["Be", 0.8414, 0.1852, 0.7245], ["Be", 0.8581, 0.9272, 0.7753], ["O", 0.8814, 0.5845, 0.8198], ["La", 0.8319, 0.3798, 0.8569], ["La", 0.8722, 0.9275, 0.8644], ["O", 0.0956, 0.9206, 0.8959], ["Be", 0.6273, 0.6961, 0.8114], ["Be", 0.665, 0.8297, 0.9259], ["Be", 0.875, 0.3184, 0.6729], ["Be", 0.2231, 0.4946, 0.8826], ["O", 0.7819, 0.787, 0.914], ["O", 0.6568, 0.8525, 0.659], ["Be", 0.6198, 0.1626, 0.6864], ["N", 0.3117, 0.1543, 0.6639], ["O", 0.0714, 0.3974, 0.8646], ["Be", 0.8643, 0.5249, 0.6765], ["Be", 0.5743, 0.9218, 0.7292], ["N", 0.4891, 0.1808, 0.9111], ["Be", 0.3726, 0.4623, 0.8055], ["O", 0.2363, 0.7839, 0.7422], ["O", 0.6579, 0.7987, 0.9635], ["O", 0.8509, 0.1735, 0.6558], ["N", 0.0075, 0.4966, 0.6641], ["N", 0.9997, 0.0196, 0.6631], ["Be", 0.5943, 0.9036, 0.793], ["Be", 0.3067, 0.2734, 0.7521], ["Be", 0.9922, 0.1942, 0.7682], ["O", 0.1807, 0.822, 0.9638], ["Be", 0.4853, 0.3485, 0.9587], ["O", 0.4702, 0.996, 0.9619], ["La", 0.2205, 0.736, 0.6927], ["O", 0.2815, 0.1116, 0.757], ["Be", 0.8414, 0.8137, 0.9471], ["N", 0.1759, 0.3415, 0.661], ["N", 0.0059, 0.0656, 0.7815], ["N", 0.2608, 0.5308, 0.7094], ["O", 0.8287, 0.6426, 0.6586], ["O", 0.8366, 0.6674, 0.9617], ["O", 0.3953, 0.3801, 0.7783], ["Be", 0.0051, 0.3186, 0.9475], ["Be", 0.6387, 0.3214, 0.9222], ["Be", 0.44, 0.628, 0.7184], ["O", 0.4456, 0.6311, 0.8093], ["O", 0.314, 0.4074, 0.8898], ["O", 0.6533, 0.4132, 0.7481], ["La", 0.5719, 0.5577, 0.8863], ["N", 0.6483, 0.3605, 0.9602], ["N", 0.715, 0.3326, 0.6672], ["Be", 0.4805, 0.6567, 0.9518], ["O", 0.1603, 0.354, 0.9624], ["Be", 0.5222, 0.2359, 0.8285], ["O", 0.6493, 0.3489, 0.8091], ["Be", 0.1419, 0.9952, 0.6732], ["Be", 0.9874, 0.1758, 0.6736], ["Be", 0.4107, 0.0921, 0.6783], ["Be", 0.8225, 0.5021, 0.741], ["Be", 0.5102, 0.7101, 0.6693], ["O", 0.079, 0.6921, 0.8637], ["La", 0.5264, 0.9798, 0.8923], ["O", 0.1915, 0.5453, 0.9147], ["Be", 0.9909, 0.2307, 0.8751], ["Be", 0.4522, 0.7405, 0.8373], ["O", 0.5372, 0.9259, 0.7619], ["N", 0.8296, 0.1324, 0.8576], ["O", 0.4181, 0.2815, 0.8541], ["La", 0.8474, 0.8088, 0.6967], ["Be", 0.2749, 0.3118, 0.8613], ["O", 0.0175, 0.4257, 0.8075], ["O", 0.8465, 0.2088, 0.7601], ["N", 0.4903, 0.5453, 0.6641], ["O", 0.3505, 0.6728, 0.6565], ["Be", 0.7543, 0.515, 0.943], ["O", 0.857, 0.1887, 0.9629]]}, "structure_after_r2scan": {"lattice_angstrom": [[9.228, 5.328, 0.0], [-9.228, 5.328, 0.0], [0.0, 0.0, 44.034]], "sites_fractional": [["Si", 0.0051, 0.5002, 0.6241], ["Si", 0.1652, 0.8392, 0.6209], ["Si", 0.9989, 0.0037, 0.6236], ["Si", 0.1692, 0.3336, 0.6216], ["Si", 0.3357, 0.6689, 0.6191], ["Si", 0.3309, 0.1661, 0.6245], ["Si", 0.4999, 0.5092, 0.6253], ["Si", 0.6687, 0.8398, 0.6206], ["Si", 0.5018, 0.0034, 0.623], ["Si", 0.6777, 0.3344, 0.6255], ["Si", 0.8348, 0.6645, 0.6214], ["Si", 0.8359, 0.1681, 0.6188], ["C", 0.1675, 0.6703, 0.6088], ["C", 0.3356, 0.0034, 0.6082], ["C", 0.1678, 0.1669, 0.6079], ["C", 0.3346, 0.5011, 0.607], ["C", 0.5017, 0.8375, 0.6072], ["C", 0.5045, 0.3376, 0.6127], ["C", 0.6687, 0.6703, 0.609], ["C", 0.8346, 0.0013, 0.607], ["C", 0.6677, 0.1681, 0.6078], ["C", 0.8376, 0.4995, 0.6084], ["C", 0.9975, 0.8353, 0.6079], ["C", 0.0039, 0.3364, 0.6072], ["Si", 0.1659, 0.6667, 0.5653], ["Si", 0.334, 0.001, 0.5654], ["Si", 0.1669, 0.1663, 0.5654], ["Si", 0.3337, 0.4994, 0.5648], ["Si", 0.5004, 0.8347, 0.5647], ["Si", 0.501, 0.3343, 0.567], ["Si", 0.6665, 0.6668, 0.5656], ["Si", 0.8339, 0.9997, 0.5646], ["Si", 0.6662, 0.1672, 0.5652], ["Si", 0.834, 0.499, 0.5655], ["Si", 0.9993, 0.8341, 0.5652], ["Si", 0.001, 0.3346, 0.5649], ["C", 0.1667, 0.5, 0.551], ["C", 0.3333, 0.8333, 0.551], ["C", 0.1667, 1.0, 0.551], ["C", 0.3333, 0.3333, 0.551], ["C", 0.5, 0.6667, 0.551], ["C", 0.5, 0.1667, 0.551], ["C", 0.6667, 0.5, 0.551], ["C", 0.8333, 0.8333, 0.551], ["C", 0.6667, 1.0, 0.551], ["C", 0.8333, 0.3333, 0.551], ["C", 0.0, 0.6667, 0.551], ["C", 0.0, 0.1667, 0.551], ["Si", 0.1667, 0.5, 0.508], ["Si", 0.3333, 0.8333, 0.508], ["Si", 0.1667, 1.0, 0.508], ["Si", 0.3333, 0.3333, 0.508], ["Si", 0.5, 0.6667, 0.508], ["Si", 0.5, 0.1667, 0.508], ["Si", 0.6667, 0.5, 0.508], ["Si", 0.8333, 0.8333, 0.508], ["Si", 0.6667, 1.0, 0.508], ["Si", 0.8333, 0.3333, 0.508], ["Si", 0.0, 0.6667, 0.508], ["Si", 0.0, 0.1667, 0.508], ["C", 0.1667, 0.6667, 0.4937], ["C", 0.3333, 0.0, 0.4937], ["C", 0.1667, 0.1667, 0.4937], ["C", 0.3333, 0.5, 0.4937], ["C", 0.5, 0.8333, 0.4937], ["C", 0.5, 0.3333, 0.4937], ["C", 0.6667, 0.6667, 0.4937], ["C", 0.8333, 0.0, 0.4937], ["C", 0.6667, 0.1667, 0.4937], ["C", 0.8333, 0.5, 0.4937], ["C", 0.0, 0.8333, 0.4937], ["C", 0.0, 0.3333, 0.4937], ["Si", 0.1667, 0.6667, 0.4508], ["Si", 0.3333, 0.0, 0.4508], ["Si", 0.1667, 0.1667, 0.4508], ["Si", 0.3333, 0.5, 0.4508], ["Si", 0.5, 0.8333, 0.4508], ["Si", 0.5, 0.3333, 0.4508], ["Si", 0.6667, 0.6667, 0.4508], ["Si", 0.8333, 0.0, 0.4508], ["Si", 0.6667, 0.1667, 0.4508], ["Si", 0.8333, 0.5, 0.4508], ["Si", 0.0, 0.8333, 0.4508], ["Si", 0.0, 0.3333, 0.4508], ["C", 1.0, 0.5, 0.4366], ["C", 0.1667, 0.8333, 0.4366], ["C", 0.0, 0.0, 0.4366], ["C", 0.1667, 0.3333, 0.4366], ["C", 0.3333, 0.6667, 0.4366], ["C", 0.3333, 0.1667, 0.4366], ["C", 0.5, 0.5, 0.4366], ["C", 0.6667, 0.8333, 0.4366], ["C", 0.5, 1.0, 0.4366], ["C", 0.6667, 0.3333, 0.4366], ["C", 0.8333, 0.6667, 0.4366], ["C", 0.8333, 0.1667, 0.4366], ["Si", 1.0, 0.5, 0.3936], ["Si", 0.1667, 0.8333, 0.3936], ["Si", 0.0, 0.0, 0.3936], ["Si", 0.1667, 0.3333, 0.3936], ["Si", 0.3333, 0.6667, 0.3936], ["Si", 0.3333, 0.1667, 0.3936], ["Si", 0.5, 0.5, 0.3936], ["Si", 0.6667, 0.8333, 0.3936], ["Si", 0.5, 1.0, 0.3936], ["Si", 0.6667, 0.3333, 0.3936], ["Si", 0.8333, 0.6667, 0.3936], ["Si", 0.8333, 0.1667, 0.3936], ["C", 0.1667, 0.6667, 0.3793], ["C", 0.3333, 0.0, 0.3793], ["C", 0.1667, 0.1667, 0.3793], ["C", 0.3333, 0.5, 0.3793], ["C", 0.5, 0.8333, 0.3793], ["C", 0.5, 0.3333, 0.3793], ["C", 0.6667, 0.6667, 0.3793], ["C", 0.8333, 0.0, 0.3793], ["C", 0.6667, 0.1667, 0.3793], ["C", 0.8333, 0.5, 0.3793], ["C", 0.0, 0.8333, 0.3793], ["C", 0.0, 0.3333, 0.3793], ["H", 0.1667, 0.6667, 0.355], ["H", 0.3333, 0.0, 0.355], ["H", 0.1667, 0.1667, 0.355], ["H", 0.3333, 0.5, 0.355], ["H", 0.5, 0.8333, 0.355], ["H", 0.5, 0.3333, 0.355], ["H", 0.6667, 0.6667, 0.355], ["H", 0.8333, 0.0, 0.355], ["H", 0.6667, 0.1667, 0.355], ["H", 0.8333, 0.5, 0.355], ["H", 0.0, 0.8333, 0.355], ["H", 0.0, 0.3333, 0.355], ["Si", 0.0032, 0.4955, 0.9993], ["Si", 0.1661, 0.8282, 0.0003], ["Si", 0.9931, 0.991, 0.998], ["Si", 0.165, 0.333, 0.0003], ["Si", 0.332, 0.6652, 0.0023], ["Si", 0.3288, 0.1627, 0.0], ["Si", 0.4965, 0.5, 0.002], ["Si", 0.6621, 0.8272, 0.0005], ["Si", 0.4944, 0.9976, 0.9995], ["Si", 0.6636, 0.3345, 0.9984], ["Si", 0.8338, 0.6621, 0.0004], ["Si", 0.8332, 0.1656, 0.9998], ["C", 0.1635, 0.6625, 0.0154], ["C", 0.33, 0.9974, 0.0148], ["C", 0.16, 0.1618, 0.0126], ["C", 0.3306, 0.497, 0.0157], ["C", 0.5003, 0.8346, 0.0147], ["C", 0.4973, 0.3323, 0.0149], ["C", 0.6673, 0.6638, 0.0147], ["C", 0.83, 0.9963, 0.013], ["C", 0.6645, 0.1657, 0.0122], ["C", 0.8347, 0.4965, 0.013], ["C", 0.9987, 0.83, 0.0136], ["C", 0.9982, 0.3298, 0.0149], ["Si", 0.1656, 0.6656, 0.0575], ["Si", 0.3327, 0.9995, 0.0572], ["Si", 0.1649, 0.1654, 0.0565], ["Si", 0.3324, 0.4989, 0.0578], ["Si", 0.5003, 0.8343, 0.0573], ["Si", 0.4996, 0.3332, 0.0573], ["Si", 0.667, 0.666, 0.0575], ["Si", 0.8328, 0.9994, 0.0567], ["Si", 0.666, 0.1665, 0.0564], ["Si", 0.8339, 0.4993, 0.0567], ["Si", 1.0, 0.8329, 0.0569], ["Si", 0.9998, 0.333, 0.0574], ["C", 0.1667, 0.5, 0.0714], ["C", 0.3333, 0.8333, 0.0714], ["C", 0.1667, 1.0, 0.0714], ["C", 0.3333, 0.3333, 0.0714], ["C", 0.5, 0.6667, 0.0714], ["C", 0.5, 0.1667, 0.0714], ["C", 0.6667, 0.5, 0.0714], ["C", 0.8333, 0.8333, 0.0714], ["C", 0.6667, 1.0, 0.0714], ["C", 0.8333, 0.3333, 0.0714], ["C", 0.0, 0.6667, 0.0714], ["C", 0.0, 0.1667, 0.0714], ["Si", 0.1667, 0.5, 0.1144], ["Si", 0.3333, 0.8333, 0.1144], ["Si", 0.1667, 1.0, 0.1144], ["Si", 0.3333, 0.3333, 0.1144], ["Si", 0.5, 0.6667, 0.1144], ["Si", 0.5, 0.1667, 0.1144], ["Si", 0.6667, 0.5, 0.1144], ["Si", 0.8333, 0.8333, 0.1144], ["Si", 0.6667, 1.0, 0.1144], ["Si", 0.8333, 0.3333, 0.1144], ["Si", 0.0, 0.6667, 0.1144], ["Si", 0.0, 0.1667, 0.1144], ["C", 0.1667, 0.6667, 0.1287], ["C", 0.3333, 0.0, 0.1287], ["C", 0.1667, 0.1667, 0.1287], ["C", 0.3333, 0.5, 0.1287], ["C", 0.5, 0.8333, 0.1287], ["C", 0.5, 0.3333, 0.1287], ["C", 0.6667, 0.6667, 0.1287], ["C", 0.8333, 0.0, 0.1287], ["C", 0.6667, 0.1667, 0.1287], ["C", 0.8333, 0.5, 0.1287], ["C", 0.0, 0.8333, 0.1287], ["C", 0.0, 0.3333, 0.1287], ["Si", 0.1667, 0.6667, 0.1716], ["Si", 0.3333, 0.0, 0.1716], ["Si", 0.1667, 0.1667, 0.1716], ["Si", 0.3333, 0.5, 0.1716], ["Si", 0.5, 0.8333, 0.1716], ["Si", 0.5, 0.3333, 0.1716], ["Si", 0.6667, 0.6667, 0.1716], ["Si", 0.8333, 0.0, 0.1716], ["Si", 0.6667, 0.1667, 0.1716], ["Si", 0.8333, 0.5, 0.1716], ["Si", 0.0, 0.8333, 0.1716], ["Si", 0.0, 0.3333, 0.1716], ["C", 1.0, 0.5, 0.1857], ["C", 0.1667, 0.8333, 0.1857], ["C", 0.0, 0.0, 0.1857], ["C", 0.1667, 0.3333, 0.1857], ["C", 0.3333, 0.6667, 0.1857], ["C", 0.3333, 0.1667, 0.1857], ["C", 0.5, 0.5, 0.1857], ["C", 0.6667, 0.8333, 0.1857], ["C", 0.5, 1.0, 0.1857], ["C", 0.6667, 0.3333, 0.1857], ["C", 0.8333, 0.6667, 0.1857], ["C", 0.8333, 0.1667, 0.1857], ["Si", 1.0, 0.5, 0.2287], ["Si", 0.1667, 0.8333, 0.2287], ["Si", 0.0, 0.0, 0.2287], ["Si", 0.1667, 0.3333, 0.2287], ["Si", 0.3333, 0.6667, 0.2287], ["Si", 0.3333, 0.1667, 0.2287], ["Si", 0.5, 0.5, 0.2287], ["Si", 0.6667, 0.8333, 0.2287], ["Si", 0.5, 1.0, 0.2287], ["Si", 0.6667, 0.3333, 0.2287], ["Si", 0.8333, 0.6667, 0.2287], ["Si", 0.8333, 0.1667, 0.2287], ["C", 0.1667, 0.6667, 0.243], ["C", 0.3333, 0.0, 0.243], ["C", 0.1667, 0.1667, 0.243], ["C", 0.3333, 0.5, 0.243], ["C", 0.5, 0.8333, 0.243], ["C", 0.5, 0.3333, 0.243], ["C", 0.6667, 0.6667, 0.243], ["C", 0.8333, 0.0, 0.243], ["C", 0.6667, 0.1667, 0.243], ["C", 0.8333, 0.5, 0.243], ["C", 0.0, 0.8333, 0.243], ["C", 0.0, 0.3333, 0.243], ["H", 0.1667, 0.6667, 0.2673], ["H", 0.3333, 0.0, 0.2673], ["H", 0.1667, 0.1667, 0.2673], ["H", 0.3333, 0.5, 0.2673], ["H", 0.5, 0.8333, 0.2673], ["H", 0.5, 0.3333, 0.2673], ["H", 0.6667, 0.6667, 0.2673], ["H", 0.8333, 0.0, 0.2673], ["H", 0.6667, 0.1667, 0.2673], ["H", 0.8333, 0.5, 0.2673], ["H", 0.0, 0.8333, 0.2673], ["H", 0.0, 0.3333, 0.2673], ["O", 0.5046, 0.1544, 0.7073], ["Be", 0.9809, 0.5393, 0.7979], ["La", 0.0464, 0.6771, 0.9175], ["La", 0.2629, 0.6162, 0.771], ["Be", 0.15, 0.3441, 0.725], ["La", 0.1793, 0.1404, 0.9196], ["O", 0.0507, 0.8711, 0.834], ["N", 0.3381, 0.6674, 0.9643], ["Be", 0.1436, 0.8735, 0.8646], ["O", 0.6986, 0.8264, 0.7892], ["O", 0.6978, 0.0247, 0.7112], ["Be", 0.7267, 0.4956, 0.805], ["O", 0.1058, 0.3486, 0.7602], ["La", 0.0845, 0.8387, 0.7644], ["La", 0.5471, 0.1483, 0.7648], ["Be", 0.6747, 0.0598, 0.8418], ["Be", 0.4371, 0.9866, 0.833], ["Be", 0.1983, 0.5232, 0.9497], ["N", 0.5481, 0.5927, 0.7377], ["O", 0.6591, 0.5788, 0.7898], ["N", 0.347, 0.1799, 0.9618], ["O", 0.984, 0.2162, 0.9153], ["O", 0.3059, 0.906, 0.8566], ["N", 0.9721, 0.2668, 0.7033], ["Be", 0.3408, 0.6762, 0.9048], ["Be", 0.9579, 0.3578, 0.7702], ["N", 0.5392, 0.9053, 0.8269], ["Be", 0.2069, 0.0872, 0.7248], ["N", 0.3391, 0.6602, 0.8662], ["Be", 0.0964, 0.4111, 0.6848], ["La", 0.1974, 0.113, 0.8136], ["Be", 0.3137, 0.4916, 0.6736], ["O", 0.1265, 0.6969, 0.8013], ["O", 0.4869, 0.4971, 0.9636], ["Be", 0.8423, 0.1047, 0.9312], ["O", 0.971, 0.9623, 0.9604], ["O", 0.1093, 0.1539, 0.8663], ["Be", 0.0275, 0.7091, 0.8303], ["N", 0.7614, 0.4699, 0.9073], ["O", 0.1127, 0.9378, 0.7097], ["O", 0.8483, 0.5648, 0.7102], ["O", 0.9294, 0.4908, 0.763], ["O", 0.4948, 0.7761, 0.7042], ["O", 0.3125, 0.8051, 0.9166], ["O", 0.1549, 0.8543, 0.6579], ["O", 0.72, 0.9764, 0.9175], ["O", 0.5015, 0.6949, 0.917], ["N", 0.5815, 0.1494, 0.8541], ["O", 0.4062, 0.0793, 0.8082], ["Be", 0.6105, 0.9497, 0.68], ["Be", 0.3269, 0.8169, 0.9518], ["N", 0.5089, 0.0145, 0.6629], ["La", 0.5515, 0.4048, 0.6994], ["Be", 0.1052, 0.3826, 0.8308], ["O", 0.6705, 0.695, 0.8467], ["O", 0.2396, 0.358, 0.8269], ["Be", 0.2349, 0.2366, 0.6804], ["N", 0.248, 0.2531, 0.7176], ["Be", 0.5498, 0.4733, 0.7636], ["Be", 0.4849, 0.1975, 0.8755], ["Be", 0.4398, 0.1143, 0.9456], ["O", 0.8458, 0.7971, 0.7506], ["O", 0.0217, 0.4833, 0.9615], ["Be", 0.6811, 0.6974, 0.7617], ["Be", 0.2454, 0.7373, 0.8597], ["Be", 0.8386, 0.1639, 0.7247], ["Be", 0.8546, 0.913, 0.7752], ["O", 0.8783, 0.571, 0.8196], ["La", 0.8284, 0.3644, 0.8561], ["La", 0.8707, 0.9156, 0.8648], ["O", 0.0928, 0.9098, 0.8956], ["Be", 0.6255, 0.6808, 0.812], ["Be", 0.6661, 0.8191, 0.9266], ["Be", 0.8761, 0.313, 0.6736], ["Be", 0.2203, 0.4824, 0.8826], ["O", 0.7817, 0.775, 0.9146], ["O", 0.6545, 0.8469, 0.659], ["Be", 0.6149, 0.1738, 0.6808], ["N", 0.3114, 0.1474, 0.6642], ["O", 0.0681, 0.3838, 0.8646], ["Be", 0.8582, 0.5182, 0.6761], ["Be", 0.575, 0.8947, 0.7298], ["N", 0.4871, 0.1742, 0.9113], ["Be", 0.3703, 0.4486, 0.806], ["O", 0.2273, 0.7661, 0.7422], ["O", 0.6473, 0.793, 0.9638], ["O", 0.8471, 0.1688, 0.6558], ["N", 0.0042, 0.4893, 0.6643], ["N", 0.9996, 0.0148, 0.6631], ["Be", 0.5904, 0.8854, 0.7931], ["Be", 0.3019, 0.2579, 0.7523], ["Be", 0.9882, 0.1811, 0.7686], ["O", 0.1789, 0.818, 0.9636], ["Be", 0.4849, 0.3449, 0.9596], ["O", 0.4686, 0.9898, 0.9617], ["La", 0.213, 0.7219, 0.6925], ["O", 0.2806, 0.0969, 0.7565], ["Be", 0.8549, 0.8085, 0.946], ["N", 0.173, 0.333, 0.6609], ["N", 0.0044, 0.0517, 0.7807], ["N", 0.2533, 0.5156, 0.7087], ["O", 0.832, 0.6434, 0.6586], ["O", 0.8397, 0.662, 0.9616], ["O", 0.3886, 0.3648, 0.7786], ["Be", 0.0056, 0.3081, 0.947], ["Be", 0.6384, 0.3147, 0.9223], ["Be", 0.4314, 0.611, 0.7184], ["O", 0.4454, 0.6174, 0.8098], ["O", 0.3113, 0.3945, 0.8897], ["O", 0.6434, 0.3962, 0.7487], ["La", 0.5687, 0.5453, 0.8872], ["N", 0.6464, 0.3555, 0.9602], ["N", 0.7138, 0.3336, 0.6655], ["Be", 0.4791, 0.6549, 0.9521], ["O", 0.1594, 0.3496, 0.9625], ["Be", 0.5189, 0.2209, 0.8284], ["O", 0.6479, 0.3334, 0.8094], ["Be", 0.1394, 0.9862, 0.6733], ["Be", 0.9842, 0.1691, 0.6731], ["Be", 0.4058, 0.0791, 0.6787], ["Be", 0.8123, 0.4862, 0.741], ["Be", 0.5061, 0.7061, 0.6703], ["O", 0.0773, 0.6809, 0.8636], ["La", 0.5246, 0.97, 0.894], ["O", 0.1889, 0.5331, 0.9148], ["Be", 0.9899, 0.2181, 0.8753], ["Be", 0.449, 0.7269, 0.8378], ["O", 0.5285, 0.9014, 0.7621], ["N", 0.8283, 0.1192, 0.8577], ["O", 0.4157, 0.2681, 0.8537], ["La", 0.8412, 0.8048, 0.6967], ["Be", 0.2722, 0.2998, 0.861], ["O", 0.0113, 0.4094, 0.8073], ["O", 0.8413, 0.1925, 0.7602], ["N", 0.4887, 0.5407, 0.6642], ["O", 0.3479, 0.6674, 0.6564], ["Be", 0.7563, 0.5075, 0.9432], ["O", 0.8565, 0.1822, 0.9626]]}, "definitions": "The barrier for holes is the channel's valence edge less the insulator's, and that for electrons is the insulator's conduction edge less the channel's. By our own rule, the glass's valence edge passes over one filled level for every 20 anions, which in oxides usually puts it 0.2 to 0.7 eV under the highest, and with nitrogen can put it further. Its conduction edge passes over up to as many empty levels that are spread over fewer than ten atoms.", "run_times": ["r²SCAN and HSE06 on the channel's crystal (8 atoms): 8 s on 16 vCPUs (Intel Xeon).", "melt, quench and vibrations of the glass with PET-MAD, 6 runs (137 atoms): 2,754 to 4,425 s each on 4 vCPUs (AMD EPYC).", "r²SCAN relaxation of the glass in the DFT code, 6 runs (137 atoms): 261 to 776 s each on 16 vCPUs (Intel Xeon).", "levels of the glass in the DFT code, once with HSE06 and twice with dielectric-dependent PBE0, 6 runs (137 atoms): 295 to 473 s each on 16 vCPUs (Intel Xeon).", "melt and quench of the insulator on the channel with PET-MAD, 10 runs (306 atoms): 993 to 2,965 s each on 16 vCPUs (AMD EPYC, Intel Xeon).", "r²SCAN relaxation of the stack in the DFT code, 10 runs (402 atoms): 225 to 844 s each on 16 vCPUs (Intel Xeon)."]}